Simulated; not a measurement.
{"formula": "NiCuAu", "space_group": "Cmcm", "property": "orbital make-up of the electronic states", "method": {"name": "r²SCAN, with Löwdin's projections of the states", "program": "our DFT code", "known_error": "In our tests on 61 crystals, our DFT code and VASP agreed within 0.05 eV on a centre and 1 point on a share nine times in ten, but another choice of orbitals often changes a share by 10 to 60% of itself, and typically moves a centre by 0.1 eV, or by 0.3 for an early metal's d and 0.7 for a metal's p."}, "notes": ["Our DFT code projects the states on free atoms' orbitals, made orthogonal by Löwdin's method, and our own script averages over energy, so counts and shares are approximate.", "A shell's centre is the mean energy of the middle 80% of its filled states, over all its element's atoms, and its marks are the means around their 10% and 90% points. Its count includes its share of the bonds, so a formally empty shell has one too.", "Energies are from the Fermi level, and states are counted down to −12 eV. A shell may have gaps between its marks, so its centre is a mean and needn't be a level. Weight in a distant band can pull a mark far out, and the centre too.", "Densities of states are of both spins, and are converged to about 5%, except beside narrow peaks and in dips. Those at the Fermi level are averaged over about 0.1 eV, so beside a steep edge they take in its tail.", "The rest of the states lies in shells that aren't named, such as most elements' outer s, or in no orbital, as between the atoms. Most metals' empty p shells aren't projected on, so their neighbours' counts and shares take in part of that weight.", "These states are calculated without spin–orbit coupling, which would split Au 5d."], "caution": "The crystal's structure or ground state is in some doubt; see the notes after the results.", "values": {"filled_shells": {"Ni 3d": {"electrons_per_atom": 8.9, "centre_eV": -1.27, "lower_mark_eV": -3.4, "upper_mark_eV": -0.4}, "Cu 3d": {"electrons_per_atom": 9.8, "centre_eV": -2.6, "lower_mark_eV": -4.3, "upper_mark_eV": -1.4}, "Au 5d": {"electrons_per_atom": 9.7, "centre_eV": -4.98, "lower_mark_eV": -6.4, "upper_mark_eV": -2.1}}, "states_at_the_fermi_level_per_eV_per_atom": 0.58, "mean_states_per_eV_per_atom_in_ranges_from_the_fermi_level": {"−1.5 to 0 eV": 1.74, "−0.3 to 0 eV": 0.93, "0 to 0.3 eV": 0.52, "0 to 1.5 eV": 0.36}, "shares_at_the_fermi_level_percent": {"Ni 3d": 61, "Au 5d": 8, "Cu 3d": 8, "the rest": 23}, "states_at_the_fermi_level_per_eV_per_atom_of_its_element": {"Ni 3d": 1.05, "Cu 3d": 0.13, "Au 5d": 0.14}}, "structure": {"cell": {"a": 3.654, "b": 11.413, "c": 3.788}, "sites": [["Ni", "4c", 0, 0.2481, 0.25], ["Cu", "4c", 0, 0.5932, 0.25], ["Au", "4c", 0, 0.9097, 0.25]], "relaxed_in": "r²SCAN", "starting_structure": "a calculated one from the Alexandria database"}, "ground_state": {"method": "r²SCAN", "program": "our DFT code", "energy_above_hull_meV_per_atom": 87, "magnetic_order": "ferromagnetic", "kind_of_order_is_decided_in_this_method": false}, "notes_on_the_results": {"notes": ["Within 1.5 eV of the Fermi level the density of states, per eV and atom and averaged over about 0.1 eV, is highest (2.58) at −0.60 eV. It stays above half of that from −1.73 to −0.23 eV, which reaches beyond those 1.5 eV. Within 1.5 eV of the Fermi level it is lowest (0.30) at +0.70 eV.", "The remaining notes are on the crystal's structure and ground state.", "The magnetic order is undecided, since the lowest states are too close to rank with confidence. DFT often gives a metal weak moments that the real one lacks, so this one's may not be real."]}, "run_times": {"this_property": ["Our DFT code, r²SCAN single point with density of states (6 atoms, 900 k-points, 6,137-point k-mesh for the density of states, spin-polarised): 79 s on 16 vCPUs (AMD EPYC)."]}}